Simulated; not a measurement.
{"film": "amorphous In–Ga–Zn oxide (In:Ga:Zn = 2:1:3)", "defect": "an oxygen vacancy", "method": "Plane-wave PAW DFT in VASP 6.6.1, with the potentials In_d, Ga_d_GW, Zn, O and H, at 450 eV, in a periodic amorphous cell of about 72 metal atoms, made self-consistent at the one k-point (¼, ¼, ¼). Each run begins with a rough one in PBEsol, which in a charged cell gives a BRMIX warning, as it starts from neutral atoms. Every run is a single point at a structure that r²SCAN relaxed in our DFT code, in a cell that a learned potential had quenched. A defect's structure is a minimum from a search about one site. It needn't be the lowest there, nor its charge the stable one. The cell has one defect for about 100 O, and a uniform background cancels any charge. Its O are matched to the perfect film's by the least movement, which also names any vacant site, and a distance from the defect is from the nearest of that site and its H. r²SCAN and LAK are meta-GGAs, and HSE06 is a screened hybrid. A shift is a core electron's binding energy, as XPS sees it, less its element's mean in the perfect cell. An initial-state shift has no hole, and is that of the depth of r²SCAN's 1s level, for the metals too. A shift with the hole comes from the cost in total energy of taking an electron from one atom's O 1s, In 3d, Ga 2p or Zn 2p shell and out of the cell, while the valence electrons relax, without spin, and the atoms and the other core electrons are held. That cost less the 1s level's depth is set against its mean over eight O, or two atoms of that metal, drawn at random from the perfect cell, and the difference is added to the initial-state shift. A defect's cell is aligned with the perfect one on the levels of the half of the atoms that lie furthest from the defect. The atoms described are any hydroxyl's O, the nearest metal to any H on metal and, where electrons are trapped, the nearby metal or pair of metals whose spheres gain most s electrons in r²SCAN. Beside an H, those must also match the metals that hold the electrons in our DFT code. If that leaves no O or no metal, the most changed one is added, which is that within 4 Å whose 1s level the defect moves most, up or down. In, Ga and Zn count as bonded to O within 2.65, 2.35 and 2.5 Å, and to H within 2.45, 2.2 and 2.25, and H to O within 1.3.", "film's_making": "The film is modelled by 7 cubic, periodic and stoichiometric cells of 162 atoms, with no surface and no hydrogen of their own. A learned potential cooled each from a melt, at 10 K/ps from 1,900 to 700 K, at no pressure. 3 more of this film's cells were dropped for beginning to crystallise. r²SCAN relaxed the cells to zero pressure, though a cube keeps a shear stress of about 1 GPa, and aged them: it put a vacancy (neutral, and +2) or a proton at each O, or a hydride beside each metal atom, relaxed, undid that and relaxed again, and kept any form that was over 0.04 eV lower with no O–O or metal–metal bond. A wider search can still find lower ones. A sputtered or ALD film isn't made so, and its structure may differ.", "known_errors": "An initial-state shift can have the wrong sign beside a defect: in our first 450 or so defects, r²SCAN's hole added 0.4 to 1.0 eV at a hydroxyl, and took 0.3 to 1.0 eV from a metal with trapped electrons, 0.2 ± 0.1 from a hydride's metal and 0.1 ± 0.2 from an O beside a vacancy. Beside a charged defect that was alone, with no free carriers, the shifts would be roughly 0.2 eV higher for each positive charge and lower for each negative one, which can be 100% of them, and that isn't added. The few drawn atoms leave the zero of the shifts with a hole unsure by about 0.04 eV, or 8% of a shift of 0.5 eV. In five defects' cells, a cutoff of 600 eV or four k-points moved r²SCAN's shifts by at most 0.01 eV, or 2% of their mean size. Between gases, such shifts were within about 5% of those of PySCF with all electrons, though each metal had only two or three gases. No larger cell was tried, and no second code has repeated a film.", "lab_check": "Against hydroxyls' measured O 1s shifts in eight crystalline hydroxides and oxyhydroxides, r²SCAN's were 14% (0.16 eV) off on average, mostly too small, which passes our bar of 25%. LAK's and HSE06's were 12% off. In amorphous InGaZnO₄, ZnGa₂O₄ and ZnAl₂O₄, seven separations of O 1s from a metal's line, less the same in that metal's own oxide, were 92% (0.23 eV) off in r²SCAN, which misses that bar, though the sources themselves scatter by 0.1 to 0.3 eV. The shifts of metal–metal bonds in GaSe and InSe had the right sign and were 33% too small, but are too few for a test. No shift at a vacancy or a hydride was checked.", "series": "XPS shifts: oxygen vacancies in amorphous In–Ga–Zn oxide (In:Ga:Zn = 2:1:3)", "cell": {"name": "cell 1, site 112", "atoms_with_no_defect": "In24 Ga12 Zn36 O90", "side_Å": 12.56, "film's_density_g/cm³": 6.06}, "charge": "0", "metals_about_the_vacant_site_in_the_perfect_film": "In2GaZn", "atoms_within_4_Å_of_the_defect_or_described_below,_by_their_numbers_in_this_cell,_xyz_in_Å": "the vacant site: 0.00 0.00 0.00; In 9: -1.01 0.82 -1.40; In 3: -0.25 -2.19 -0.24; O 129: -0.89 -1.39 1.70; Ga 34: -1.37 0.40 1.90; O 100: 2.37 -0.99 -1.37; O 95: 0.04 1.26 2.63; Zn 54: 2.90 0.71 -0.56; O 98: -1.23 -1.88 -2.13; O 150: -2.34 1.75 1.07; O 157: 0.39 0.52 -3.08; O 133: -0.28 2.99 -1.37; Zn 44: 1.95 0.77 2.64; O 80: 1.37 -3.12 0.79; O 148: 3.16 1.21 1.21; Zn 68: 0.63 -1.79 3.10; Ga 30: 2.12 -0.04 -2.96; Zn 36: 1.48 2.70 -2.17; O 156: 2.52 -1.16 2.83", "about_this_form": ["In r²SCAN this form's highest filled level lies 0.3 to 0.7 eV under the conduction edge. ", "The film doesn't go back once this defect is undone, so its changes include a lasting rearrangement."], "atoms": [{"line": "O 1s of atom 129", "is": "the most changed O within 4 Å", "neighbours_(and_how_many_O_each_metal_has)": "Ga at 1.86 Å (4 O), Zn at 2.10 Å (4 O), Zn at 2.19 Å (4 O), In at 2.19 Å (5 O)", "from_the_defect_Å": 2.37, "in_the_perfect_film": "Ga at 1.89 Å (5 O), Zn at 2.02 Å (4 O), Zn at 2.06 Å (4 O), In at 2.20 Å (6 O)", "moved_from_there_Å": 0.24, "initial-state_shift_in_r²SCAN_eV": 0.54, "of_which_the_change_from_the_perfect_film_eV": 0.42, "shift_with_the_hole_eV": {"r²SCAN": 0.29, "LAK": 0.25, "HSE06": 0.28}}, {"line": "In 3d of atom 9", "is": "a metal with a share of the trapped electrons", "neighbours": "O at 2.20, 2.28 and 2.34 Å; nearest metal Ga at 3.21 Å", "from_the_defect_Å": 1.92, "in_the_perfect_film": "O at 2.14, 2.14, 2.20, 2.22 and 2.28 Å; nearest metal Ga at 3.13 Å", "moved_from_there_Å": 0.25, "s_electrons_gained_in_r²SCAN": 0.26, "initial-state_shift_in_r²SCAN_eV": 0.36, "of_which_the_change_from_the_perfect_film_eV": 0.05, "shift_with_the_hole_eV": {"r²SCAN": -0.43, "LAK": -0.4, "HSE06": -0.49}}], "other_atoms_within_4_Å": {"columns": "the atom (and its neighbours), its distance from the defect in Å, its initial-state shift in r²SCAN, and the change in that from the perfect film, in eV", "rows": ["In 3 (5 O, was 6 O) 2.22 0.55 0.35", "Ga 34 (4 O, was 5 O) 2.38 0.01 0.17", "O 100 (InGaZn) 2.91 0.18 0.02", "O 95 (InGaZn) 2.92 0.05 0.15", "Zn 54 (4 O, was 3 O) 3.04 0.59 -0.34", "O 98 (In2Ga) 3.10 0.23 0.18", "O 150 (GaZn2) 3.12 0.10 -0.08", "O 157 (In2Ga) 3.15 -0.31 0.06", "O 133 (In2GaZn) 3.30 -0.09 -0.06", "Zn 44 (4 O) 3.37 0.12 0.00", "O 80 (In2Ga2) 3.50 -0.22 -0.01", "O 148 (InZn3) 3.59 0.51 0.02", "Zn 68 (4 O) 3.63 0.10 0.06", "Ga 30 (4 O) 3.64 -0.03 0.10", "Zn 36 (4 O) 3.77 0.38 0.15", "O 156 (In2Zn2) 3.97 0.23 -0.08"]}, "initial-state_shifts_in_r²SCAN_of_the_cell's_89_O": {"mean_change_from_the_perfect_film_of_the_10_within_4_Å_eV": 0.06, "greatest_eV": {"here": 0.67, "at_the_same_sites_in_the_perfect_film": 0.59}, "number_over_+0.8_eV": {"here": 0, "at_the_same_sites_in_the_perfect_film": 0}}, "mean_seconds_for_one_hole_on_16_vCPUs,_with_the_last_two_starting_from_r²SCAN's_orbitals": {"the start in PBEsol": 242, "r²SCAN": 464, "LAK": 697, "HSE06": 2970}, "run_times": ["r²SCAN ground state, with core levels and field gradients, in VASP, 2 runs (161 to 162 atoms): 472 to 709 s each on 16 vCPUs (AMD EPYC).", "single points with a core hole in r²SCAN, then LAK, then HSE06, in VASP, 2 runs (161 atoms): 4,193 to 4,556 s each on 16 vCPUs (AMD EPYC).", "LAK ground state, with core levels and field gradients, in VASP (161 atoms): 496 s on 16 vCPUs (Intel Xeon).", "HSE06 ground state, with core levels and field gradients, in VASP (161 atoms): 1,885 s on 16 vCPUs (AMD EPYC)."]}